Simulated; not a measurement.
{"formula": "Ac4AuS7", "space_group": "C2/m", "property": "orbital make-up of the electronic states", "method": {"name": "r²SCAN+rVV10, with Löwdin's projections of the states", "program": "our DFT code", "known_error": "In our tests on 61 crystals, our DFT code and VASP agreed within 0.05 eV on a centre and 1 point on a share nine times in ten, but another choice of orbitals often changes a share by 10 to 60% of itself, and typically moves a centre by 0.1 eV, or by 0.3 for an early metal's d and 0.7 for a metal's p."}, "notes": ["Our DFT code projects the states on free atoms' orbitals, made orthogonal by Löwdin's method, and our own script averages over energy, so counts and shares are approximate.", "A shell's centre is the mean energy of the middle 80% of its filled states, over all its element's atoms, and its marks are the means around their 10% and 90% points. Its count includes its share of the bonds, so a formally empty shell has one too.", "Energies are from the Fermi level, and states are counted down to −12 eV, or −17 for Ac 6d and S 3p. A shell may have gaps between its marks, so its centre is a mean and needn't be a level. Weight in a distant band can pull a mark far out, and the centre too.", "Densities of states are of both spins, and are converged to about 5%, except beside narrow peaks and in dips. Those at the Fermi level are averaged over about 0.1 eV, so beside a steep edge they take in its tail.", "The rest of the states lies in shells that aren't named, such as most elements' outer s, or in no orbital, as between the atoms. Most metals' empty p shells aren't projected on, so their neighbours' counts and shares take in part of that weight.", "The d shell of Ac is wide enough to take in part of the neighbours' states, so its weight in the filled states and at the Fermi level can be too high.", "The f shell of Ac is empty in the free atom, so its count is mixed in from other states, and its weight in the filled states and at the Fermi level depends much on the projection.", "These states are calculated without spin–orbit coupling, which would split Au 5d."], "values": {"filled_shells": {"Au 5d": {"electrons_per_atom": 9.3, "centre_eV": -4.88, "lower_mark_eV": -6.3, "upper_mark_eV": -2.6}, "Ac 6d": {"electrons_per_atom": 1.7, "centre_eV": null, "lower_mark_eV": null, "upper_mark_eV": -2.0}, "Ac 5f": {"electrons_per_atom": 0.4, "centre_eV": -2.76, "lower_mark_eV": -7.8, "upper_mark_eV": -1.5}, "S 3p": {"electrons_per_atom": 4.6, "centre_eV": -2.81, "lower_mark_eV": -5.2, "upper_mark_eV": -1.5}}, "states_at_the_fermi_level_per_eV_per_atom": 0.034, "mean_states_per_eV_per_atom_in_ranges_from_the_fermi_level": {"−1.5 to 0 eV": 0.19, "−0.3 to 0 eV": 0.033, "0 to 0.3 eV": 0.037, "0 to 1.5 eV": 0.091}, "shares_at_the_fermi_level_percent": {"S 3p": 59, "Au 5d": 24, "Ac 6d": 3, "Ac 5f": 3, "the rest": 11}, "states_at_the_fermi_level_per_eV_per_atom_of_its_element": {"Au 5d": 0.1, "Ac 6d": 0.003, "Ac 5f": 0.003, "S 3p": 0.035}}, "structure": {"cell": {"a": 15.664, "b": 5.031, "c": 10.784, "beta": 130.14}, "sites": [["Au", "2a", 0, 0, 0], ["Ac", "4i", 0.2731, 0, 0.6669], ["Ac", "4i", 0.413, 0, 0.2147], ["S", "2b", 0, 0.5, 0], ["S", "4i", 0.0724, 0, 0.2723], ["S", "4i", 0.2097, 0, 0.8598], ["S", "4i", 0.36, 0, 0.4459]], "relaxed_in": "r²SCAN+rVV10", "starting_structure": "a calculated one from the Alexandria database"}, "ground_state": {"method": "r²SCAN+rVV10", "program": "our DFT code", "energy_above_hull_meV_per_atom": 62, "magnetic_order": "none"}, "notes_on_the_results": {"notes": ["Part of Ac 6d lies far down, among the s bands, which pull its lower mark down to −13.0 eV, and can pull its centre too, which comes out at −4.77 eV, so neither is given as a value.", "Within 1.5 eV of the Fermi level the density of states, per eV and atom and averaged over about 0.1 eV, is highest (1.35) at the lower end of that range. Within 1.5 eV of the Fermi level it is lowest (0.033) at −0.15 eV."]}, "run_times": {"this_property": ["Our DFT code, r²SCAN+rVV10 single point with density of states (12 atoms, 8×8×8 k-mesh, 15×15×15 k-mesh for the density of states): 5.8 min on 16 vCPUs (Intel Xeon)."]}}